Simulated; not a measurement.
{"formula": "CdGe(PO4)2", "space_group": "C2/m", "property": "band gap", "method": {"name": "HSE06, without phonons or spin–orbit coupling, but for the values that name the coupling", "program": "dft", "known_error": "In our tests on crystals other than halides to which it gave 4 to 6 eV, HSE06 missed 14 measured band gaps by 0.4 eV on average, nearly always too narrow, and 28 edges of absorption by as much, either way."}, "notes": ["Coordinates of k are in the reciprocal axes of the conventional cell."], "values": {"band_gap_eV": 4.87, "gap_type": "indirect", "valence_top_at": "zone-boundary point k = (1, 0, 0)", "conduction_bottom_at": "Γ", "least_direct_gap_eV": 5.24, "least_direct_gap_at": "Γ", "band_gap_with_spin_orbit_eV": 4.87}, "structure": {"cell": {"a": 7.776, "b": 5.146, "c": 6.833, "beta": 90.39}, "sites": [["Cd", "2a", 0, 0, 0], ["Ge", "2c", 0, 0, 0.5], ["P", "4i", 0.3528, 0, 0.28], ["O", "4i", 0.2309, 0, 0.4544], ["O", "4i", 0.2734, 0, 0.0797], ["O", "8j", 0.03, 0.2535, 0.7008]], "relaxed_in": "r²SCAN", "starting_structure": "a calculated one, made by putting other elements into a structure from the Materials Project or the Crystallography Open Database and relaxing it with the learned potential PET-OMat"}, "ground_state": {"method": "r²SCAN", "program": "dft", "energy_above_hull_meV_per_atom": 8, "band_gap_eV": 3.67, "magnetic_order": "none"}, "notes_on_the_results": {"notes": ["Spin–orbit coupling doesn't change the gap in r²SCAN on this structure, and so is taken not to change HSE06's."]}, "run_times": {"this_property": ["HSE06 single point with band energies (12 atoms, 48 k-points, bands at 2 k-points): 16 s on 16 vCPUs (Intel Xeon).", "r²SCAN+SOC single point with band energies (12 atoms, 60 k-points, with a search for the band edges over many further k-points): 9 s on 16 vCPUs (AMD EPYC).", "Together these used 6.7 vCPU-minutes.", "Of these, the runs added for a study of the band edges with spin–orbit coupling (methods run: r²SCAN+SOC) used 2.4 vCPU-minutes.", "A calculation may also rest on runs that weren't added for it."]}}